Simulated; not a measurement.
{"title": "Sb(CH₃)₃(g) → Sb(CH₃)₂* + CH₃*, at the two atoms of one dimer (bare As and bare As) on AlAs(001)-c(4×4)β", "sort": "dissociative adsorption", "process": "epitaxy on AlAs from the vapour, or its doping, pretreatment or contamination", "equation": "Sb(CH₃)₃(g) → Sb(CH₃)₂* + CH₃*", "surface": "AlAs(001)-c(4×4)β: blocks of three As dimers on a whole layer of As. It is clean. The site is the two atoms of one dimer (As and As), which are bare. That dimer is the middle one of its block. In the equation, * marks a group on the surface.", "molecules": ["trimethylantimony"], "series": [{"series": "dissociative adsorption, as the crystal changes (reaction: Sb(CH₃)₃(g) → Sb(CH₃)₂* + CH₃*; face: (001)-c(4×4)β; cover of the other sites: none; at the two atoms of one dimer (bare As and bare As))", "what_changes": "the crystal", "here": "AlAs"}, {"series": "dissociative adsorption, as the reaction changes (crystal: AlAs; face: (001)-c(4×4)β; cover of the other sites: none; at the two atoms of one dimer (bare As and bare As))", "what_changes": "the reaction", "here": "Sb(CH₃)₃(g) → Sb(CH₃)₂* + CH₃*"}, {"series": "dissociative adsorption, as the face changes (reaction: Sb(CH₃)₃(g) → Sb(CH₃)₂* + CH₃*; crystal: AlAs; cover of the other sites: none)", "what_changes": "the face", "here": "(001)-c(4×4)β, at the two atoms of one dimer (bare As and bare As)"}], "method": {"slab": "The slab has 8 atomic layers, and was built at the bulk's r²SCAN+rVV10 lattice constants. Its lowest two layers are held, as is the underside's ending of H on three dangling bonds in four. The top's reconstruction and cover were chosen, and weren't tested against others. For this record DFT relaxed all but the 28 held atoms of the slab's 74 (Al₂₄As₃₈H₁₂), in a periodic cell of 11.33 by 11.33 Å at 90° (1.28 nm²) that is 30 Å high. Any DFT that went into making the slab beforehand, as for its lattice constants, was done in our DFT code, another plane-wave PAW code.", "dft": "Plane-wave PAW DFT in VASP 6.6.1, with a cutoff of 500 eV, a 2×2 mesh of k-points shifted from Γ by 0.5 and 0.5 of a step, Gaussian smearing of 0.02 eV and a dipole correction. Each gas is one molecule in a box, at the same cutoff. The PAW datasets are VASP's Al, As_d, C_GW_new, H_GW and Sb_GW, whose projectors are applied in real space on slabs. Structures were converged on r²SCAN+rVV10's own forces, to 0.03 eV/Å unless a doubt says otherwise, by our optimiser, in which a learned potential only chooses the next point, or for some of this step's minima by a preconditioned L-BFGS on DFT's forces alone. Each energy is then a single point from a fresh start, with its total moment held at a whole number. Where a closed shell on a slab had orbitals that polarise easily, or a narrow gap, a start with opposed moments was tried too, and a triplet if that won, if the gap was narrow or, in r²SCAN+rVV10, if one atom had filled and empty levels close together. A molecule with a small gap was tried at other total moments. Other methods began from r²SCAN+rVV10's moments, and on a slab kept an open shell's total. The lowest state is given, and that search can miss a lower one. The values in HSE06-D3(BJ), rev-vdW-DF2 and RPBE are such single points on r²SCAN+rVV10's structures, and not those methods' own minima or saddles. RPBE has no dispersion term, so can put a state that dispersion binds, as it does a large adsorbed molecule, far too high. Short launches in RPBE start each run, seed its spins, and print the charges of r²SCAN+rVV10's orbitals, which they then hold still. Their energies and forces, of which VASP can warn, aren't used.", "search": "Paths were searched with the potential PET-MAD (PET-MAD-S 1.6, learned from r²SCAN without spin), with D3(BJ) added. From 2 choices of reacting atoms it relaxed 112 poses with the bonds half made, tried to climb from 18 of them to saddles, and drove the bonds from 10 other starts, and found 7 paths, repeats included. 4 of the lowest paths were then tried in DFT. A path, or another reaction altogether, may exist.", "zero_point_terms": "They are harmonic, from the vibrations of 19 atoms at and around the reacting bonds, with all the others held. Each is for r²SCAN+rVV10's own states, and needn't suit a method whose value is between others. DFT's are from central differences of 0.03 Å, which soften the turning of an X–H, so that a free H₂'s or HF's reads up to about 200i cm⁻¹. "}, "known_errors": ["This sort of step missed our check against measurements. Against 3 measured activation energies of hydrides' and HCl's sticking on Si(001) and Ge(001), with zero-point terms added and the lowest of our mechanisms for each, r²SCAN+rVV10 was off by 0.33 eV on average (98% of their mean size), and too low in each. On the same structures the error was 0.26 eV (77%) in HSE06-D3(BJ), 0.21 eV (62%) in rev-vdW-DF2, 0.19 eV (57%) in RPBE. An apparent activation energy of sticking is only a rough measure of the saddle's energy from the gas. These checks, and any counts of repeated searches, are from calculations in our DFT code, another code. On our DFT code's structures for 81 cases, VASP's barriers and energies differed from that code's by a mean 0.016 eV in r²SCAN+rVV10 (1.4% of their mean size), by 0.009 eV or less in HSE06-D3(BJ) and RPBE (under 1%), and by 0.031 eV in rev-vdW-DF2 (3%). In the 38 quickest of 64 cases that were repeated whole, r²SCAN+rVV10's values differed by a median 0.013 eV (1%). But three of those searches ended with another path or site, and had values up to fourfold, or 1.5 eV, apart.", "In 94 random steps of this kind, a second search with two to four times the tries found a path more than 0.1 eV lower, or one with no barrier, in 6, where barriers averaged 1.0 eV. Six slower ones hadn't ended, and neither search can find a mechanism that wasn't among its routes.", "In our DFT code, a finer k-mesh moved barriers and reaction energies by under 0.01 eV on average (under 1%), and by 0.17 eV at most.", "Energies are electronic ones, extrapolated to no smearing, with no zero-point, thermal or entropy terms and no spin–orbit coupling. They hold for this slab and coverage, and the slab's size wasn't varied for this case."], "doubts": ["Some of these results are doubtful; see the notes after them."], "reacting_bonds": {"where_the_product's_search_began": "Sb(CH₃)₂ goes to a surface As atom and CH₃ to the other", "bonds_to_form": ["Sb75–As6", "C76–As4"], "bonds_to_break": ["Sb75–C76"], "bonds_free_to_break_or_stay": ["As4–As6"]}, "outcome": "No path for this step was found, so the barrier is unknown. One search ended thus: “The search hadn't ended after 336 DFT calculations.” The surface after the step is the product that the potential put first, relaxed by DFT. The lowest product found is another.", "values": [{"quantity": "barrier", "definition": "No path was found.", "eV": null}, {"quantity": "adsorption energy", "definition": "The energy of the adsorbed complex less that of the reactants apart. It's negative where the gas binds, before it reacts. Only places near the reacting sites were searched.", "eV": {"r²SCAN+rVV10": -0.5, "HSE06-D3(BJ)": -0.77, "rev-vdW-DF2": -0.48, "RPBE": 0.23}, "agreement": "The slab's 3 methods with dispersion agree on the sign, and span 0.29 eV, or 58% of r²SCAN+rVV10's value. RPBE, without dispersion, has the opposite sign to r²SCAN+rVV10.", "zero_point_term_to_add_eV": {"r²SCAN+rVV10": 0.01}}, {"quantity": "reaction energy", "definition": "The energy of the surface after the step less that of the reactants apart. It's negative where the step releases energy.", "eV": {"r²SCAN+rVV10": 0.34, "HSE06-D3(BJ)": 0.04, "rev-vdW-DF2": 0.35, "RPBE": 1.31}, "agreement": "The slab's 3 methods with dispersion agree on the sign, and span 0.31 eV, or 91% of r²SCAN+rVV10's value. RPBE, without dispersion, has the same sign as r²SCAN+rVV10.", "zero_point_term_to_add_eV": {"r²SCAN+rVV10": 0.01}}, {"quantity": "reaction energy to the lowest product found", "definition": "The same equation's energy, to the lowest product found, which DFT relaxed from a like state that this or another case had reached on the same face. This case's series take this value. In it As4 is bonded to As11, As10 and Sb75; As6 is bonded to C76, As14 and As12; Sb75 is bonded to C84, C80 and As4; C76 is bonded to H79, H77, H78 and As6.", "eV": {"r²SCAN+rVV10": -0.86, "HSE06-D3(BJ)": -1.23, "rev-vdW-DF2": -0.76, "RPBE": 0.2}, "agreement": "The slab's 3 methods with dispersion agree on the sign, and span 0.47 eV, or 55% of r²SCAN+rVV10's value. RPBE, without dispersion, has the opposite sign to r²SCAN+rVV10."}], "notes": ["HSE06-D3(BJ)'s exact exchange is on VASP's coarser grid (PRECFOCK = Fast). "], "states": {"about": "All of these are r²SCAN+rVV10's, unless a key names another method. An atom's number is its place in the cell, and a bonded neighbour is any atom within about 1.3 times the sum of the covalent radii, which at a saddle can be a mere contact. Energies count from the surface before the step, with any arriving gas far away. A slab's gap and edges are those of the whole thin slab at its k-points, surface states and underside included, so they aren't the material's own. Those points omit Γ, so they can overstate even the slab's gap, and serve only to compare states. Where a molecule has no bound empty level, its LUMO is a state of its box. The dipole is the whole cell's, and is positive where its positive end is on top. Bader's charges are left out where their basins were doubtful, and on a slab with covalent bonds between like atoms, where their signs can mislead. Hirshfeld's are on another scale, and are usually several times smaller. ", "in_order": [{"state": "the surface before the step", "is": "a minimum", "lengths_Å": {"As4–As6": 2.57}, "bonded_neighbours_Å": {"As4": "As10 2.50, As11 2.50, As6 2.57", "As6": "As14 2.50, As12 2.50, As4 2.57"}, "hirshfeld_charges_e": {"As4": 0.07, "As6": 0.07}, "gap_eV": {"r²SCAN+rVV10": 1.18, "HSE06-D3(BJ)": 1.64}, "band_edges_from_the_vacuum_eV": {"r²SCAN+rVV10": {"highest_filled": -5.33, "lowest_empty": -4.15}, "HSE06-D3(BJ)": {"highest_filled": -5.55, "lowest_empty": -3.92}}, "dipole_e_Å": -0.37}, {"state": "the arriving gas", "is": "a molecule of SbC₃H₉", "lengths_Å": {"Sb75–C76": 2.17}, "bonded_neighbours_Å": {"Sb75": "C80 2.17, C84 2.17, C76 2.17", "C76": "H79 1.09, H77 1.09, H78 1.09, Sb75 2.17"}, "hirshfeld_charges_e": {"Sb75": 0.3, "C76": -0.2}, "homo_lumo_gap_eV": {"r²SCAN+rVV10": 5.34, "HSE06-D3(BJ)": 5.56}}, {"state": "the adsorbed complex", "is": "a minimum off the path, the lowest that was found with the gas whole, which may lie at another site", "energy_eV": -0.5, "lengths_Å": {"Sb75–C76": 2.17, "Sb75–As3": 3.47, "Sb75–As5": 3.53}, "bonded_neighbours_Å": {"As3": "As9 2.47, As12 2.50, As2 2.61", "As5": "As13 2.46, As11 2.49, As1 2.60", "Sb75": "C84 2.16, C80 2.17, C76 2.17", "C76": "H79 1.09, H77 1.09, H78 1.09, Sb75 2.17"}, "hirshfeld_charges_e": {"As3": 0.06, "As5": 0.06, "Sb75": 0.31, "C76": -0.2}, "gap_eV": {"r²SCAN+rVV10": 1.14, "HSE06-D3(BJ)": 1.6}, "dipole_e_Å": -0.17}, {"state": "the surface after the step", "is": "a minimum", "energy_eV": 0.34, "lengths_Å": {"Sb75–As6": 2.67, "C76–As4": 2.0, "Sb75–C76": 4.33, "As4–As6": 2.55}, "bonded_neighbours_Å": {"As4": "C76 2.00, As10 2.54, As6 2.55", "As6": "As12 2.47, As14 2.51, As4 2.55, Sb75 2.67", "Sb75": "C84 2.16, C80 2.17, As6 2.67", "C76": "H78 1.09, H77 1.09, H79 1.09, As4 2.00"}, "hirshfeld_charges_e": {"As4": 0.18, "As6": 0.09, "Sb75": 0.36, "C76": -0.19}, "gap_eV": {"r²SCAN+rVV10": 0.87, "HSE06-D3(BJ)": 1.32}, "band_edges_from_the_vacuum_eV": {"r²SCAN+rVV10": {"highest_filled": -4.28, "lowest_empty": -3.42}, "HSE06-D3(BJ)": {"highest_filled": -4.5, "lowest_empty": -3.18}}, "dipole_e_Å": 0.37, "other_bonds_since_the_reactants": "As4–As11 parted"}]}, "structures": {"about": "Positions in Å of the reacting groups and the atoms that hold them, with the vacuum along +z. The slab is periodic in its plane, so two bonded atoms may be printed a cell apart. The minima and saddles are r²SCAN+rVV10's.", "the surface before the step": "As4 6.21 6.21 16.71; As6 8.03 8.03 16.72; As10 7.19 4.40 15.28; As11 4.40 7.19 15.28; As12 9.84 7.07 15.28; As14 7.07 9.84 15.28", "the surface after the step": "As4 6.78 6.14 17.34; As6 8.24 8.08 16.54; As10 7.34 4.41 15.57; As11 4.36 7.08 15.43; As12 10.05 7.00 15.23; As14 7.01 9.82 15.20; Sb75 9.40 9.73 18.29; C76 8.06 5.65 18.80; H77 7.81 4.64 19.13; H78 9.12 5.70 18.57; H79 7.82 6.36 19.60; C80 8.04 9.38 19.94; H81 8.30 10.10 20.73; H82 7.01 9.57 19.62; H83 8.14 8.37 20.33; C84 10.94 8.40 19.01; H85 11.47 8.94 19.80; H86 10.52 7.48 19.41; H87 11.64 8.18 18.20"}, "notes_on_the_results": {"doubts": ["By the surface after the step, As4–As11 parted too. The equation doesn't show that, and the energies include it."]}, "run_times": ["relaxations with the learned potential PET-MAD and D3(BJ) (74 atoms): 29 s on 8 vCPUs (AMD EPYC).", "search for the step's paths with the learned potential PET-MAD and D3(BJ) (87 atoms): 2,238 s on 16 vCPUs (AMD EPYC).", "r²SCAN+rVV10 relaxation in VASP, with the learned potential PET-MAD choosing the steps, 5 runs (74 to 87 atoms): 772 to 1,815 s each on 32 vCPUs (AMD EPYC).", "r²SCAN+rVV10 single point in VASP, after a rough start in RPBE, 6 runs (74 to 87 atoms): 1,157 to 2,464 s each on 32 vCPUs (AMD EPYC, Intel Xeon).", "r²SCAN+rVV10 relaxation of a molecule in VASP, with the learned potential PET-MAD choosing the steps, 2 runs (13 atoms): 214 to 2,487 s each on 8 vCPUs (AMD EPYC, Intel Xeon).", "r²SCAN+rVV10 single point of a molecule in VASP, after a rough start in RPBE (13 atoms): 165 s on 8 vCPUs (AMD EPYC).", "r²SCAN+rVV10 search for saddles and their ends in VASP, with the learned potential PET-MAD choosing the steps (87 atoms): 86,436 s on 32 vCPUs (AMD EPYC).", "search for the lowest product with the learned potential PET-MAD and D3(BJ) (87 atoms): 287 s on 16 vCPUs (AMD EPYC).", "r²SCAN+rVV10 relaxation in VASP, by a preconditioned L-BFGS (87 atoms): 1,714 s on 32 vCPUs (Intel Xeon).", "rev-vdW-DF2 single point in VASP, after a rough start in RPBE, 4 runs (74 to 87 atoms): 694 to 1,203 s each on 32 vCPUs (AMD EPYC, Intel Xeon).", "RPBE single point in VASP, after a rough start in RPBE, 4 runs (74 to 87 atoms): 488 to 808 s each on 32 vCPUs (AMD EPYC, Intel Xeon).", "HSE06-D3(BJ) single point in VASP, after a rough start in RPBE, 4 runs (74 to 87 atoms): 7,989 to 22,144 s each on 32 vCPUs (AMD EPYC, Intel Xeon).", "rev-vdW-DF2 single point of a molecule in VASP, after a rough start in RPBE (13 atoms): 68 s on 8 vCPUs (AMD EPYC).", "RPBE single point of a molecule in VASP, after a rough start in RPBE (13 atoms): 42 s on 8 vCPUs (AMD EPYC).", "HSE06-D3(BJ) single point of a molecule in VASP, after a rough start in RPBE (13 atoms): 60 s on 8 vCPUs (AMD EPYC).", "r²SCAN+rVV10 force constants by finite differences in VASP, 3 runs (74 to 87 atoms): 9,075 to 33,452 s each on 32 vCPUs (AMD EPYC).", "r²SCAN+rVV10 force constants by finite differences in VASP (13 atoms): 3,002 s on 8 vCPUs (Intel Xeon)."]}